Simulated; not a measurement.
{"formula": "Nb2Mo8Mn", "space_group": "C2/m", "property": "magnetic ground state among collinear orders", "method": {"name": "r²SCAN", "program": "dft", "known_error": "On metals of V to Ni other than oxides and halides in our tests, it told rightly whether a magnet has a net moment or is an antiferromagnet in 82 of 96, made strong magnets' net moments 14% too large on average, and gave moments to 13 of 22 that have no magnetic order. Its competing phases and elements may have used any of our builds. Put on one zero, their energies agreed within 0.13 meV per atom in nine of ten, but about one magnetic run in fifty ended in another state."}, "notes": ["The moments are spins alone, and a site's is that within a sphere whose radius is about 0.4 of its atom's shortest bond.", "A label such as Mo1 counts that element's sites, in the structure's order.", "Plain r²SCAN's moments in the antiferromagnetic metals that we tested were about right where the measured ones are large, but 1 to 2 μB too high where those are about 2 μB or less. Plain r²SCAN also gives moments, small or large, to many metals that have no magnetic order."], "caution": "Some of these results are doubtful; see the notes after them.", "structure": {"cell": {"a": 16.107, "b": 3.175, "c": 7.057, "beta": 105.44}, "sites": [["Nb", "4i", 0.2747, 0, 0.3603], ["Mo", "4i", 0.0878, 0, 0.4449], ["Mo", "4i", 0.178, 0, 0.9097], ["Mo", "4i", 0.3651, 0, 0.8237], ["Mo", "4i", 0.4559, 0, 0.275], ["Mn", "2a", 0, 0, 0]], "relaxed_in": "r²SCAN", "starting_structure": "a calculated one from the Alexandria database"}, "values": {"magnetic_order": "antiferromagnetic", "kind_of_order_is_decided_in_this_method": false, "net_moment_μB_per_formula_unit": 0.0, "site_moments_μB": {"Nb": [0.05, -0.05], "Mo1": [0.08, -0.08], "Mo2": [0.08, -0.08], "Mo3": [0.25, -0.25], "Mo4": [0.23, -0.23], "Mn": [3.18, -3.18]}, "list_of_orders": [{"order": "parallel spins", "energy_meV_per_magnetic_atom": 0}, {"order": "the ground state's order (spins opposed in none of the Mn–Mn pairs at 3.18 Å, none at 7.05 Å and all at 8.21 Å)", "energy_meV_per_magnetic_atom": 0.2}, {"order": "spins opposed in none of the Mn–Mn pairs at 3.18 Å, all at 7.05 Å and all at 8.21 Å", "energy_meV_per_magnetic_atom": 25}, {"order": "spins opposed in none of the Mn–Mn pairs at 3.18 Å, all at 7.05 Å and none at 8.21 Å", "energy_meV_per_magnetic_atom": 36}, {"order": "spins opposed in all of the Mn–Mn pairs at 3.18 Å, all at 7.05 Å and half at 8.21 Å", "energy_meV_per_magnetic_atom": 53}]}, "ground_state": {"method": "r²SCAN", "program": "dft", "energy_above_hull_meV_per_atom": 66}, "notes_on_the_results": {"notes": ["By their coarse meshes of k-points, the list's energies can be several meV off.", "The magnetic order is undecided, since the lowest states are too close to rank with confidence. One of them has a net moment of 2.2 μB per formula unit, and the values are for another. Spins are parallel out to 7.74 Å, and opposed in all of the Mn–Mn pairs at 8.21 Å and in all at 9.32 Å. The spins form alternating (100) layers, 7.8 Å apart.", "This is the lowest state found from eight collinear starts. The list's distances and energies, per Mn, are from rougher runs with fewer k-points, on the structure relaxed from parallel spins. With the two compared states relaxed and with the full k-points, this state lies 3.1 meV per Mn below parallel spins. The list leaves out further states, from +51 up."]}}